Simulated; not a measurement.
{"formula": "Y3Cu3Ga8", "space_group": "Immm", "property": "relaxed structure and formation energy", "method": {"name": "r²SCAN", "program": "dft", "known_error": "On alloys and other crystals with few anions or none in our tests, it missed measured formation enthalpies by 0.05 eV per atom and volumes by 1.5% on average. Its competing phases and elements may have used any of our builds. Put on one zero, their energies agreed within 0.13 meV per atom in nine of ten, but about one magnetic run in fifty ended in another state."}, "notes": ["A learned potential took the relaxation's first steps, and DFT finished it. No distortion of lower symmetry was looked for, except any that an order of spins or orbitals brings, so the crystal may be unstable against one.", "The hull is built from a list of measured and predicted phases of these elements, in the same method. Most of those were relaxed by a learned potential and then loosely by DFT, which in a few left the potential's cell as it was.", "In our tests the cohesive energies of 22 transition metals missed by 0.4 eV per atom on average, and a compound carries its elements' errors in proportion.", "The states at the Fermi level are averaged over about 0.1 eV.", "A label such as Y1 counts that element's sites, in the structure's order.", "The formation energy is relative to hcp Y (ferromagnetic in r²SCAN, unlike the real metal; the moments lower that metal by about 40 meV per Y atom), fcc Cu and α-Ga.", "Our list of phases has no other structure of this formula, so none was compared."], "values": {"formation_energy_eV_per_atom": -0.53, "energy_above_hull_meV_per_atom": 35, "cohesive_energy_eV_per_atom": 3.87, "band_gap_eV": 0.0, "states_at_fermi_level_per_eV_per_atom": 0.29, "unenhanced_sommerfeld_coefficient_mJ_per_K2_per_mol_of_atoms": 0.68, "density_g_per_cm3": 6.95, "volume_Å3_per_atom": 17.32, "magnetic_order": "none", "dimensions_of_bonding": 3, "is_polar": false, "nearest_neighbours_Å": {"Cu–Ga": 2.51, "Y–Ga": 3.0}, "neighbours": {"Y1": "12 Ga (8 at 3.11 and 4 at 3.14 Å)", "Y2": "12 Ga (8 at 3.00 to 3.06 and 4 at 3.45 to 3.46 Å) and 4 Cu (2 at 3.01 and 2 at 3.20 Å)", "Cu1": "4 Ga at 2.54 Å, 4 Cu at 2.77 Å and 4 Y at 3.20 Å [cuboctahedron]", "Cu2": "6 Ga (2 at 2.51 and 4 at 2.64 Å), 2 Cu at 2.77 Å and 2 Y at 3.01 Å", "Ga1": "3 Cu (1 at 2.54 and 2 at 2.64 Å), 3 Ga (2 at 2.56 and 1 at 2.75 Å) and 4 Y (2 at 3.00, 1 at 3.14 and 1 at 3.46 Å) [1 more Ga at 3.19 Å]", "Ga2": "1 Cu at 2.51 Å, 4 Ga (1 at 2.54, 2 at 2.56 and 1 at 2.75 Å) and 5 Y (2 at 3.06, 2 at 3.11 and 1 at 3.45 Å)"}, "shortest_distances_of_other_pairs_Å": {"Y–Y": 3.75}, "lowest_mixture_of_other_formulas": [{"formula": "YCuGa3", "space_group": "I4mm", "share_of_atoms": 0.536, "formation_energy_eV_per_atom": -0.542, "structure_is_by_analogy": true}, {"formula": "Y2Cu3Ga5", "space_group": "Ibam", "share_of_atoms": 0.357, "formation_energy_eV_per_atom": -0.536, "structure_is_from": "Alexandria"}, {"formula": "YGa2", "space_group": "P6/mmm", "share_of_atoms": 0.107, "formation_energy_eV_per_atom": -0.773, "structure_is_from": "the Materials Project"}], "energy_above_that_mixture_meV_per_atom": 35}, "structure": {"cell": {"a": 4.204, "b": 9.362, "c": 12.324}, "sites": [["Y", "2a", 0, 0, 0], ["Y", "4i", 0, 0, 0.3042], ["Cu", "2d", 0.5, 0, 0.5], ["Cu", "4h", 0, 0.192, 0.5], ["Ga", "8l", 0, 0.2885, 0.1292], ["Ga", "8l", 0, 0.3644, 0.3445]], "relaxed_in": "r²SCAN", "before_relaxation": {"source": "a calculated one from the Alexandria database", "space_group": "Immm", "cell": {"a": 4.259, "b": 9.411, "c": 12.449}, "sites": [["Y", "2a", 0, 0, 0], ["Y", "4i", 0, 0, 0.3024], ["Cu", "2d", 0.5, 0, 0.5], ["Cu", "4h", 0, 0.1862, 0.5], ["Ga", "8l", 0, 0.2893, 0.1307], ["Ga", "8l", 0, 0.3639, 0.3453]]}}, "notes_on_the_results": {"notes": ["The relaxed crystal is itself among the listed phases, one built by analogy with a form of Lu₃Cu₃Ga₈.", "No lower state came from starting with parallel or opposed spins.", "Its electrons could fill whole bands, but these overlap the next by at least 0.92 eV."]}, "run_times": {"relaxation_and_ground_state": ["The learned potential PET-MAD, first guess at the structure, which DFT may not use (14 atoms): 15 s on 4 vCPUs (AMD EPYC).", "r²SCAN single point, 9 runs (14 atoms): from 10 s (135 k-points, light settings) to 39 s (135 k-points, spin-polarised, light settings) on 4 vCPUs (AMD EPYC), summing to 3.3 min.", "r²SCAN single point, 5 runs: from 12 s (14 atoms, 400 k-points) to 31 s (28 atoms, 90 k-points, spin-polarised, light settings) on 16 vCPUs (AMD EPYC), summing to 1.9 min.", "r²SCAN relaxation (14 atoms, 160 k-points, 5 steps): 12 s on 16 vCPUs (AMD EPYC).", "r²SCAN single point with band energies (14 atoms, 288 k-points, bands at 166 k-points): 21 s on 16 vCPUs (AMD EPYC).", "Together these used 53 vCPU-minutes."]}}